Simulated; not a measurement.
{"formula": "CaYCo2Si4", "space_group": "Amm2", "property": "Bader charges", "method": {"name": "r²SCAN, with Bader's analysis of the density", "program": "our DFT code", "known_error": "In our tests on over 100 crystals, our DFT code's and VASP's mean charges of an element differed by 0.01 e in the median, and by about 0.3 e at most, in perchlorates, where our DFT code's match a calculation with all the electrons."}, "notes": ["Sites are numbered by element in the order of the structure's list, and are given only where an element's atoms differ by 0.05 e or more.", "A Bader charge is not an oxidation state: in a salt it's usually smaller, and in an alloy it also counts how the atoms share the space.", "Our own script averages the atoms' charges, and gives any maximum of the density on a bond between two like atoms of a non-metal or metalloid to those atoms.", "Electrons between the atoms, as in an electride, count as an atom's unless the density has a maximum there.", "The remaining notes are on the crystal's structure and ground state.", "r²SCAN puts the magnetic metals Cr, Fe and Co too low in energy beside many of their compounds, so one that has been made can seem unstable, most of all where that element is among its competing phases."], "values": {"mean_charges_e": {"Ca": 1.36, "Y": 1.71, "Co": -0.96, "Si": -0.29}, "charges_of_unlike_sites_e": {"Co1": -1.04, "Co2": -0.87, "Si1": 0.08, "Si2": -0.66, "Si3": -0.69, "Si4": 0.11}, "mean_basin_volumes_Å3": {"Ca": 12.6, "Y": 14.7, "Co": 15.4, "Si": 18.2}}, "structure": {"cell": {"a": 3.925, "b": 4.087, "c": 16.314}, "sites": [["Ca", "2a", 0, 0, 0], ["Y", "2b", 0.5, 0, 0.2165], ["Co", "2a", 0, 0, 0.7857], ["Co", "2b", 0.5, 0, 0.4262], ["Si", "2a", 0, 0, 0.3552], ["Si", "2a", 0, 0, 0.6512], ["Si", "2b", 0.5, 0, 0.5644], ["Si", "2b", 0.5, 0, 0.8559]], "relaxed_in": "r²SCAN", "starting_structure": "a calculated one from the Open Quantum Materials Database"}, "ground_state": {"method": "r²SCAN", "program": "our DFT code", "energy_above_hull_meV_per_atom": 50, "magnetic_order": "none"}, "run_times": {"this_property": ["Our DFT code, r²SCAN single point with Bader charges (8 atoms, 672 k-points): 43 s on 4 vCPUs (AMD EPYC)."]}}